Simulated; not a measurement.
{"material": "amorphous La₀.₇Sc₀.₃O₁.₂₉N₀.₁₄ on GaN", "family": "amorphous insulators on GaN and silicon carbide", "design": {"channel": "GaN", "host": "La", "guest": "Sc", "share": 0.3, "nitrogen": 0.1}, "what": "one periodic stack of amorphous La₀.₇Sc₀.₃O₁.₂₉N₀.₁₄ and GaN(0001), with two interfaces", "formula": "Ga120La30Sc13H18N127O63", "method": "Quenched from the melt with the learned potential PET-MAD, and partly relaxed in r²SCAN with the channel's inner planes held. The barriers use this stack's line-up, HSE06 edges for the channel, and dielectric-dependent PBE0 edges for the vibrating glass. The channel is two mirrored halves, whose backs are capped with hydrogen and face each other across a gap.", "check_against_measurements": {"summary": "Barriers for holes were compared with 18 photoemission values from three groups, mostly of simple oxides on GaN. A change of insulator within one group's values was 0.63 eV off, against 1.03 eV for predicting no change, but among the metal oxides alone it was hardly better than predicting no change. Barriers for electrons failed the same check (1.6 eV off, no better than no change), and oxynitrides, the interface's own dipole and the other properties are unchecked.", "properties": {"barrier for holes": {"bar": "missed, with an error in a change of 0.63 eV, where 0.5 was allowed and predicting no change gives 1.03", "least_change_taken_as_resolved": "0.65 eV"}}, "failed": {"barrier for electrons": "an error in a change of 1.63 eV, against a bar of 0.50 and 1.60 for predicting no change"}}, "known_limit": "Against 12 measured cases on GaN and SiC, ten of this method's conduction edges were within about 0.8 eV, as often high as low. MgO's was about 3 eV too low, and that of an oxide of Al and Ti 1.5 eV too high. So a change in the barrier for electrons between insulators was no better than predicting none.", "caveats": ["By our own rule, a cell is partly crystallised if its cations' strongest Bragg peak is over half a perfect crystal's. Glassy ones have 0.15 to 0.4 of it, and some lie between.", "The hybrid's gaps of these glasses can miss those of real films by about 2 eV either way. Silica's is 9.9 eV against a measured 8.9 (Afanas'ev and Stesmans, 2000), and MgO's barriers on GaN are 2.3 eV for holes and 0.1 for electrons, against a measured 1.2 and 2.8 (Supardan and colleagues, 2019)."], "against_photoemission": "This very pair wasn't compared. In the check's La₂O₃ on GaN, the barrier for holes is 0.97 eV below one group's measured value. Nitrogen moves the valence edge, and this design may miss by another amount.", "quench_ps": 14.1, "partly_crystallised": false, "strongest_bragg_peak_of_the_cations": 0.379, "barriers_ev": {"electrons": 0.991, "holes": -0.207}, "r2scan_gap_at_one_k_point_ev": 1.688, "largest_force_left_ev_angstrom": 0.085, "structure_from_learned_potential": {"lattice_angstrom": [[9.567, 5.524, 0.0], [-9.567, 5.524, 0.0], [0.0, 0.0, 48.94]], "sites_fractional": [["Ga", 0.9941, 0.4864, 0.5784], ["Ga", 0.1684, 0.8368, 0.5725], ["Ga", 0.0014, 0.0022, 0.575], ["Ga", 0.1753, 0.3367, 0.5728], ["Ga", 0.332, 0.6706, 0.5753], ["Ga", 0.3374, 0.171, 0.5717], ["Ga", 0.507, 0.5056, 0.5751], ["Ga", 0.6716, 0.8321, 0.5727], ["Ga", 0.4985, 0.0029, 0.5627], ["Ga", 0.6682, 0.3364, 0.5738], ["Ga", 0.8442, 0.6655, 0.5729], ["Ga", 0.8235, 0.1592, 0.5721], ["N", 0.1621, 0.6624, 0.5623], ["N", 0.3323, 0.0023, 0.558], ["N", 0.1684, 0.1671, 0.5602], ["N", 0.3393, 0.5081, 0.5609], ["N", 0.501, 0.8346, 0.5607], ["N", 0.5038, 0.3388, 0.5598], ["N", 0.6741, 0.6674, 0.5604], ["N", 0.8345, 0.9989, 0.5598], ["N", 0.6657, 0.1706, 0.5585], ["N", 0.8374, 0.4957, 0.5605], ["N", 0.0037, 0.8388, 0.56], ["N", 0.9993, 0.3259, 0.5614], ["Ga", 0.165, 0.6647, 0.5215], ["Ga", 0.3302, 0.0002, 0.5182], ["Ga", 0.1659, 0.1664, 0.5203], ["Ga", 0.3346, 0.5009, 0.5207], ["Ga", 0.4998, 0.83, 0.5193], ["Ga", 0.5011, 0.3349, 0.5203], ["Ga", 0.6677, 0.6657, 0.5205], ["Ga", 0.8344, 0.9999, 0.5202], ["Ga", 0.6695, 0.1704, 0.5185], ["Ga", 0.8348, 0.4996, 0.5208], ["Ga", 0.9999, 0.8344, 0.5203], ["Ga", 0.0006, 0.3336, 0.521], ["N", 0.0, 0.5, 0.5072], ["N", 0.1667, 0.8333, 0.5072], ["N", 0.0, 0.0, 0.5072], ["N", 0.1667, 0.3333, 0.5072], ["N", 0.3333, 0.6667, 0.5072], ["N", 0.3333, 0.1667, 0.5072], ["N", 0.5, 0.5, 0.5072], ["N", 0.6667, 0.8333, 0.5072], ["N", 0.5, 0.0, 0.5072], ["N", 0.6667, 0.3333, 0.5072], ["N", 0.8333, 0.6667, 0.5072], ["N", 0.8333, 0.1667, 0.5072], ["Ga", 0.0, 0.5, 0.4672], ["Ga", 0.1667, 0.8333, 0.4672], ["Ga", 0.0, 0.0, 0.4672], ["Ga", 0.1667, 0.3333, 0.4672], ["Ga", 0.3333, 0.6667, 0.4672], ["Ga", 0.3333, 0.1667, 0.4672], ["Ga", 0.5, 0.5, 0.4672], ["Ga", 0.6667, 0.8333, 0.4672], ["Ga", 0.5, 0.0, 0.4672], ["Ga", 0.6667, 0.3333, 0.4672], ["Ga", 0.8333, 0.6667, 0.4672], ["Ga", 0.8333, 0.1667, 0.4672], ["N", 0.1667, 0.6667, 0.4541], ["N", 0.3333, 1.0, 0.4541], ["N", 0.1667, 0.1667, 0.4541], ["N", 0.3333, 0.5, 0.4541], ["N", 0.5, 0.8333, 0.4541], ["N", 0.5, 0.3333, 0.4541], ["N", 0.6667, 0.6667, 0.4541], ["N", 0.8333, 1.0, 0.4541], ["N", 0.6667, 0.1667, 0.4541], ["N", 0.8333, 0.5, 0.4541], ["N", 0.0, 0.8333, 0.4541], ["N", 1.0, 0.3333, 0.4541], ["Ga", 0.1667, 0.6667, 0.4141], ["Ga", 0.3333, 1.0, 0.4141], ["Ga", 0.1667, 0.1667, 0.4141], ["Ga", 0.3333, 0.5, 0.4141], ["Ga", 0.5, 0.8333, 0.4141], ["Ga", 0.5, 0.3333, 0.4141], ["Ga", 0.6667, 0.6667, 0.4141], ["Ga", 0.8333, 1.0, 0.4141], ["Ga", 0.6667, 0.1667, 0.4141], ["Ga", 0.8333, 0.5, 0.4141], ["Ga", 0.0, 0.8333, 0.4141], ["Ga", 1.0, 0.3333, 0.4141], ["N", 0.0, 0.5, 0.401], ["N", 0.1667, 0.8333, 0.401], ["N", 0.0, 0.0, 0.401], ["N", 0.1667, 0.3333, 0.401], ["N", 0.3333, 0.6667, 0.401], ["N", 0.3333, 0.1667, 0.401], ["N", 0.5, 0.5, 0.401], ["N", 0.6667, 0.8333, 0.401], ["N", 0.5, 0.0, 0.401], ["N", 0.6667, 0.3333, 0.401], ["N", 0.8333, 0.6667, 0.401], ["N", 0.8333, 0.1667, 0.401], ["Ga", 0.0, 0.5, 0.361], ["Ga", 0.1667, 0.8333, 0.361], ["Ga", 0.0, 0.0, 0.361], ["Ga", 0.1667, 0.3333, 0.361], ["Ga", 0.3333, 0.6667, 0.361], ["Ga", 0.3333, 0.1667, 0.361], ["Ga", 0.5, 0.5, 0.361], ["Ga", 0.6667, 0.8333, 0.361], ["Ga", 0.5, 0.0, 0.361], ["Ga", 0.6667, 0.3333, 0.361], ["Ga", 0.8333, 0.6667, 0.361], ["Ga", 0.8333, 0.1667, 0.361], ["N", 0.1667, 0.6667, 0.348], ["N", 0.3333, 1.0, 0.348], ["N", 0.1667, 0.1667, 0.348], ["N", 0.3333, 0.5, 0.348], ["N", 0.5, 0.8333, 0.348], ["N", 0.5, 0.3333, 0.348], ["N", 0.6667, 0.6667, 0.348], ["N", 0.8333, 1.0, 0.348], ["N", 0.6667, 0.1667, 0.348], ["N", 0.8333, 0.5, 0.348], ["N", 0.0, 0.8333, 0.348], ["N", 1.0, 0.3333, 0.348], ["H", 0.3333, 1.0, 0.3271], ["H", 0.1667, 0.1667, 0.3271], ["H", 0.3333, 0.5, 0.3271], ["H", 0.5, 0.8333, 0.3271], ["H", 0.6667, 0.6667, 0.3271], ["H", 0.6667, 0.1667, 0.3271], ["H", 0.8333, 0.5, 0.3271], ["H", 0.0, 0.8333, 0.3271], ["H", 1.0, 0.3333, 0.3271], ["Ga", 0.9921, 0.4848, 0.998], ["Ga", 0.1717, 0.8388, 0.9979], ["Ga", 0.9932, 0.0028, 0.9963], ["Ga", 0.1693, 0.3319, 0.0085], ["Ga", 0.3268, 0.6648, 0.9985], ["Ga", 0.3294, 0.1645, 0.9985], ["Ga", 0.5063, 0.5026, 0.0072], ["Ga", 0.665, 0.8327, 0.9989], ["Ga", 0.5132, 0.0071, 0.9957], ["Ga", 0.6644, 0.3363, 0.0013], ["Ga", 0.8451, 0.6673, 0.0002], ["Ga", 0.8419, 0.194, 0.9995], ["N", 0.1581, 0.6616, 0.011], ["N", 0.3419, 0.0039, 0.0116], ["N", 0.1625, 0.1614, 0.0128], ["N", 0.3371, 0.5025, 0.0131], ["N", 0.4963, 0.8311, 0.0116], ["N", 0.4938, 0.3306, 0.0142], ["N", 0.6751, 0.6691, 0.0133], ["N", 0.8295, 0.0086, 0.0106], ["N", 0.6688, 0.1727, 0.0136], ["N", 0.8347, 0.4989, 0.0139], ["N", 0.0042, 0.8421, 0.0118], ["N", 0.0092, 0.3371, 0.0169], ["Ga", 0.1644, 0.6658, 0.0518], ["Ga", 0.3354, 0.0, 0.0518], ["Ga", 0.1658, 0.1628, 0.0535], ["Ga", 0.3341, 0.5025, 0.0547], ["Ga", 0.4997, 0.8343, 0.052], ["Ga", 0.4992, 0.3307, 0.0541], ["Ga", 0.6704, 0.6694, 0.0538], ["Ga", 0.8335, 0.002, 0.0517], ["Ga", 0.6662, 0.1662, 0.053], ["Ga", 0.8339, 0.4999, 0.0532], ["Ga", 0.0016, 0.8353, 0.0521], ["Ga", 0.9986, 0.3336, 0.0554], ["N", 0.0, 0.5, 0.0661], ["N", 0.1667, 0.8333, 0.0661], ["N", 0.0, 0.0, 0.0661], ["N", 0.1667, 0.3333, 0.0661], ["N", 0.3333, 0.6667, 0.0661], ["N", 0.3333, 0.1667, 0.0661], ["N", 0.5, 0.5, 0.0661], ["N", 0.6667, 0.8333, 0.0661], ["N", 0.5, 0.0, 0.0661], ["N", 0.6667, 0.3333, 0.0661], ["N", 0.8333, 0.6667, 0.0661], ["N", 0.8333, 0.1667, 0.0661], ["Ga", 0.0, 0.5, 0.1061], ["Ga", 0.1667, 0.8333, 0.1061], ["Ga", 0.0, 0.0, 0.1061], ["Ga", 0.1667, 0.3333, 0.1061], ["Ga", 0.3333, 0.6667, 0.1061], ["Ga", 0.3333, 0.1667, 0.1061], ["Ga", 0.5, 0.5, 0.1061], ["Ga", 0.6667, 0.8333, 0.1061], ["Ga", 0.5, 0.0, 0.1061], ["Ga", 0.6667, 0.3333, 0.1061], ["Ga", 0.8333, 0.6667, 0.1061], ["Ga", 0.8333, 0.1667, 0.1061], ["N", 0.1667, 0.6667, 0.1192], ["N", 0.3333, 1.0, 0.1192], ["N", 0.1667, 0.1667, 0.1192], ["N", 0.3333, 0.5, 0.1192], ["N", 0.5, 0.8333, 0.1192], ["N", 0.5, 0.3333, 0.1192], ["N", 0.6667, 0.6667, 0.1192], ["N", 0.8333, 1.0, 0.1192], ["N", 0.6667, 0.1667, 0.1192], ["N", 0.8333, 0.5, 0.1192], ["N", 0.0, 0.8333, 0.1192], ["N", 1.0, 0.3333, 0.1192], ["Ga", 0.1667, 0.6667, 0.1592], ["Ga", 0.3333, 1.0, 0.1592], ["Ga", 0.1667, 0.1667, 0.1592], ["Ga", 0.3333, 0.5, 0.1592], ["Ga", 0.5, 0.8333, 0.1592], ["Ga", 0.5, 0.3333, 0.1592], ["Ga", 0.6667, 0.6667, 0.1592], ["Ga", 0.8333, 1.0, 0.1592], ["Ga", 0.6667, 0.1667, 0.1592], ["Ga", 0.8333, 0.5, 0.1592], ["Ga", 0.0, 0.8333, 0.1592], ["Ga", 1.0, 0.3333, 0.1592], ["N", 0.0, 0.5, 0.1723], ["N", 0.1667, 0.8333, 0.1723], ["N", 0.0, 0.0, 0.1723], ["N", 0.1667, 0.3333, 0.1723], ["N", 0.3333, 0.6667, 0.1723], ["N", 0.3333, 0.1667, 0.1723], ["N", 0.5, 0.5, 0.1723], ["N", 0.6667, 0.8333, 0.1723], ["N", 0.5, 0.0, 0.1723], ["N", 0.6667, 0.3333, 0.1723], ["N", 0.8333, 0.6667, 0.1723], ["N", 0.8333, 0.1667, 0.1723], ["Ga", 0.0, 0.5, 0.2123], ["Ga", 0.1667, 0.8333, 0.2123], ["Ga", 0.0, 0.0, 0.2123], ["Ga", 0.1667, 0.3333, 0.2123], ["Ga", 0.3333, 0.6667, 0.2123], ["Ga", 0.3333, 0.1667, 0.2123], ["Ga", 0.5, 0.5, 0.2123], ["Ga", 0.6667, 0.8333, 0.2123], ["Ga", 0.5, 0.0, 0.2123], ["Ga", 0.6667, 0.3333, 0.2123], ["Ga", 0.8333, 0.6667, 0.2123], ["Ga", 0.8333, 0.1667, 0.2123], ["N", 0.1667, 0.6667, 0.2254], ["N", 0.3333, 1.0, 0.2254], ["N", 0.1667, 0.1667, 0.2254], ["N", 0.3333, 0.5, 0.2254], ["N", 0.5, 0.8333, 0.2254], ["N", 0.5, 0.3333, 0.2254], ["N", 0.6667, 0.6667, 0.2254], ["N", 0.8333, 1.0, 0.2254], ["N", 0.6667, 0.1667, 0.2254], ["N", 0.8333, 0.5, 0.2254], ["N", 0.0, 0.8333, 0.2254], ["N", 1.0, 0.3333, 0.2254], ["H", 0.3333, 1.0, 0.2462], ["H", 0.1667, 0.1667, 0.2462], ["H", 0.3333, 0.5, 0.2462], ["H", 0.5, 0.8333, 0.2462], ["H", 0.6667, 0.6667, 0.2462], ["H", 0.6667, 0.1667, 0.2462], ["H", 0.8333, 0.5, 0.2462], ["H", 0.0, 0.8333, 0.2462], ["H", 1.0, 0.3333, 0.2462], ["O", 0.999, 0.564, 0.9205], ["La", 0.5714, 0.7682, 0.8067], ["La", 0.7012, 0.1772, 0.8217], ["O", 0.3882, 0.598, 0.9022], ["Sc", 0.8241, 0.9096, 0.7481], ["O", 0.014, 0.0905, 0.7586], ["La", 0.4934, 0.1805, 0.9368], ["N", 0.2875, 0.9113, 0.6708], ["O", 0.1014, 0.5714, 0.6786], ["O", 0.9405, 0.7231, 0.6676], ["O", 0.2624, 0.9433, 0.7453], ["O", 0.3849, 0.2223, 0.663], ["O", 0.1137, 0.503, 0.8696], ["La", 0.1583, 0.7715, 0.7061], ["Sc", 0.9098, 0.6881, 0.7562], ["O", 0.5045, 0.2528, 0.7129], ["O", 0.7688, 0.1239, 0.6089], ["O", 0.7217, 0.3919, 0.8337], ["La", 0.8178, 0.1556, 0.9362], ["O", 0.9145, 0.8399, 0.7795], ["O", 0.3994, 0.8126, 0.7867], ["La", 0.4246, 0.2885, 0.8151], ["N", 0.574, 0.0326, 0.9581], ["La", 0.1656, 0.4931, 0.9251], ["O", 0.5352, 0.9791, 0.708], ["N", 0.5181, 0.515, 0.6139], ["O", 0.9199, 0.2392, 0.6745], ["O", 0.0441, 0.3819, 0.7486], ["Sc", 0.7392, 0.0726, 0.6906], ["La", 0.4942, 0.4746, 0.8892], ["O", 0.4477, 0.3024, 0.7681], ["O", 0.595, 0.5844, 0.7059], ["La", 0.8046, 0.376, 0.6499], ["O", 0.9163, 0.6638, 0.8621], ["O", 0.7358, 0.294, 0.9154], ["O", 0.8664, 0.5432, 0.7231], ["O", 0.3566, 0.1723, 0.6087], ["Sc", 0.8071, 0.4701, 0.9422], ["O", 0.7475, 0.9713, 0.7845], ["La", 0.4887, 0.811, 0.9361], ["O", 0.3134, 0.1803, 0.9617], ["N", 0.9832, 0.4467, 0.6166], ["La", 0.1078, 0.6747, 0.636], ["O", 0.5993, 0.7846, 0.7429], ["O", 0.3762, 0.2616, 0.9059], ["O", 0.8799, 0.6591, 0.963], ["O", 0.3056, 0.6294, 0.9616], ["O", 0.0437, 0.8776, 0.9076], ["O", 0.2067, 0.8724, 0.6089], ["La", 0.7446, 0.7071, 0.6357], ["O", 0.0039, 0.0211, 0.6129], ["Sc", 0.9156, 0.2008, 0.7668], ["La", 0.6777, 0.3527, 0.7481], ["La", 0.1039, 0.2939, 0.8551], ["O", 0.2929, 0.8004, 0.908], ["Sc", 0.8, 0.6351, 0.6972], ["O", 0.6626, 0.8305, 0.6101], ["Sc", 0.0408, 0.8769, 0.8646], ["O", 0.3449, 0.6908, 0.6141], ["O", 0.9808, 0.2077, 0.8077], ["O", 0.6359, 0.3587, 0.9651], ["O", 0.2808, 0.6456, 0.7262], ["O", 0.8825, 0.6698, 0.6096], ["La", 0.5594, 0.975, 0.7544], ["O", 0.0514, 0.0719, 0.8704], ["O", 0.3612, 0.5096, 0.6696], ["O", 0.8892, 0.8004, 0.7239], ["La", 0.1966, 0.024, 0.6393], ["La", 0.9817, 0.2164, 0.6294], ["Sc", 0.3501, 0.5209, 0.6288], ["La", 0.7824, 0.9705, 0.8669], ["La", 0.8542, 0.6378, 0.8172], ["O", 0.0456, 0.6687, 0.7845], ["O", 0.71, 0.5473, 0.9146], ["La", 0.3137, 0.7365, 0.8656], ["O", 0.3528, 0.3843, 0.8493], ["N", 0.5553, 0.8584, 0.8462], ["La", 0.5049, 0.5319, 0.7532], ["O", 0.6554, 0.4699, 0.6625], ["O", 0.7245, 0.9252, 0.9117], ["Sc", 0.4591, 0.0913, 0.6857], ["O", 0.2005, 0.8631, 0.9612], ["O", 0.8427, 0.2062, 0.8604], ["N", 0.716, 0.5526, 0.7726], ["O", 0.3108, 0.3563, 0.7195], ["La", 0.8708, 0.4446, 0.8776], ["O", 0.7981, 0.0707, 0.7296], ["O", 0.6613, 0.3251, 0.6116], ["La", 0.1481, 0.1219, 0.9233], ["La", 0.8093, 0.78, 0.9341], ["Sc", 0.4563, 0.3875, 0.6899], ["La", 0.4891, 0.7276, 0.6985], ["La", 0.5653, 0.9461, 0.6295], ["O", 0.2001, 0.3472, 0.611], ["La", 0.1294, 0.4118, 0.7033], ["O", 0.1938, 0.8579, 0.8455], ["O", 0.0537, 0.264, 0.9128], ["O", 0.8878, 0.8686, 0.8339], ["Sc", 0.1217, 0.7727, 0.9277], ["Sc", 0.9858, 0.0205, 0.8013], ["O", 0.668, 0.8949, 0.6676], ["La", 0.2455, 0.144, 0.7465], ["O", 0.381, 0.5446, 0.7895], ["O", 0.9713, 0.0121, 0.9586], ["N", 0.9135, 0.3487, 0.9672], ["O", 0.1996, 0.0967, 0.7999], ["La", 0.255, 0.9124, 0.7997], ["O", 0.632, 0.1386, 0.6628], ["O", 0.4713, 0.1082, 0.8114], ["La", 0.2039, 0.5811, 0.7724], ["O", 0.7331, 0.2125, 0.773], ["O", 0.6435, 0.7741, 0.9631], ["Sc", 0.5066, 0.3374, 0.6294]]}, "structure_after_r2scan": {"lattice_angstrom": [[9.567, 5.524, 0.0], [-9.567, 5.524, 0.0], [0.0, 0.0, 48.94]], "sites_fractional": [["Ga", 0.9925, 0.4834, 0.5784], ["Ga", 0.1679, 0.8368, 0.5721], ["Ga", 0.9992, 0.0012, 0.5746], ["Ga", 0.1728, 0.3339, 0.5728], ["Ga", 0.3309, 0.6697, 0.5747], ["Ga", 0.3374, 0.1704, 0.5721], ["Ga", 0.5056, 0.5044, 0.576], ["Ga", 0.6703, 0.8322, 0.5734], ["Ga", 0.4982, 0.0027, 0.563], ["Ga", 0.6669, 0.3365, 0.5744], ["Ga", 0.8448, 0.6646, 0.5738], ["Ga", 0.822, 0.1586, 0.5725], ["N", 0.1614, 0.6622, 0.5619], ["N", 0.3323, 0.0022, 0.5579], ["N", 0.1678, 0.1656, 0.5601], ["N", 0.3375, 0.5062, 0.561], ["N", 0.5002, 0.8339, 0.5605], ["N", 0.503, 0.3385, 0.56], ["N", 0.674, 0.6672, 0.5611], ["N", 0.8325, 0.9984, 0.5598], ["N", 0.665, 0.1709, 0.5587], ["N", 0.8366, 0.4952, 0.5606], ["N", 0.0023, 0.8376, 0.56], ["N", 0.9978, 0.3239, 0.5612], ["Ga", 0.1647, 0.6645, 0.5215], ["Ga", 0.3303, 0.0004, 0.5184], ["Ga", 0.166, 0.1662, 0.5205], ["Ga", 0.3345, 0.5007, 0.521], ["Ga", 0.4999, 0.8301, 0.5195], ["Ga", 0.5011, 0.3351, 0.5206], ["Ga", 0.6678, 0.6656, 0.5211], ["Ga", 0.8341, 0.9998, 0.5203], ["Ga", 0.6695, 0.1707, 0.5188], ["Ga", 0.8346, 0.4996, 0.5211], ["Ga", 0.9994, 0.834, 0.5205], ["Ga", 0.0003, 0.3332, 0.5211], ["N", 0.0, 0.5, 0.5072], ["N", 0.1667, 0.8333, 0.5072], ["N", 0.0, 0.0, 0.5072], ["N", 0.1667, 0.3333, 0.5072], ["N", 0.3333, 0.6667, 0.5072], ["N", 0.3333, 0.1667, 0.5072], ["N", 0.5, 0.5, 0.5072], ["N", 0.6667, 0.8333, 0.5072], ["N", 0.5, 0.0, 0.5072], ["N", 0.6667, 0.3333, 0.5072], ["N", 0.8333, 0.6667, 0.5072], ["N", 0.8333, 0.1667, 0.5072], ["Ga", 0.0, 0.5, 0.4672], ["Ga", 0.1667, 0.8333, 0.4672], ["Ga", 0.0, 0.0, 0.4672], ["Ga", 0.1667, 0.3333, 0.4672], ["Ga", 0.3333, 0.6667, 0.4672], ["Ga", 0.3333, 0.1667, 0.4672], ["Ga", 0.5, 0.5, 0.4672], ["Ga", 0.6667, 0.8333, 0.4672], ["Ga", 0.5, 0.0, 0.4672], ["Ga", 0.6667, 0.3333, 0.4672], ["Ga", 0.8333, 0.6667, 0.4672], ["Ga", 0.8333, 0.1667, 0.4672], ["N", 0.1667, 0.6667, 0.4541], ["N", 0.3333, 1.0, 0.4541], ["N", 0.1667, 0.1667, 0.4541], ["N", 0.3333, 0.5, 0.4541], ["N", 0.5, 0.8333, 0.4541], ["N", 0.5, 0.3333, 0.4541], ["N", 0.6667, 0.6667, 0.4541], ["N", 0.8333, 1.0, 0.4541], ["N", 0.6667, 0.1667, 0.4541], ["N", 0.8333, 0.5, 0.4541], ["N", 0.0, 0.8333, 0.4541], ["N", 1.0, 0.3333, 0.4541], ["Ga", 0.1667, 0.6667, 0.4141], ["Ga", 0.3333, 1.0, 0.4141], ["Ga", 0.1667, 0.1667, 0.4141], ["Ga", 0.3333, 0.5, 0.4141], ["Ga", 0.5, 0.8333, 0.4141], ["Ga", 0.5, 0.3333, 0.4141], ["Ga", 0.6667, 0.6667, 0.4141], ["Ga", 0.8333, 1.0, 0.4141], ["Ga", 0.6667, 0.1667, 0.4141], ["Ga", 0.8333, 0.5, 0.4141], ["Ga", 0.0, 0.8333, 0.4141], ["Ga", 1.0, 0.3333, 0.4141], ["N", 0.0, 0.5, 0.401], ["N", 0.1667, 0.8333, 0.401], ["N", 0.0, 0.0, 0.401], ["N", 0.1667, 0.3333, 0.401], ["N", 0.3333, 0.6667, 0.401], ["N", 0.3333, 0.1667, 0.401], ["N", 0.5, 0.5, 0.401], ["N", 0.6667, 0.8333, 0.401], ["N", 0.5, 0.0, 0.401], ["N", 0.6667, 0.3333, 0.401], ["N", 0.8333, 0.6667, 0.401], ["N", 0.8333, 0.1667, 0.401], ["Ga", 0.0, 0.5, 0.361], ["Ga", 0.1667, 0.8333, 0.361], ["Ga", 0.0, 0.0, 0.361], ["Ga", 0.1667, 0.3333, 0.361], ["Ga", 0.3333, 0.6667, 0.361], ["Ga", 0.3333, 0.1667, 0.361], ["Ga", 0.5, 0.5, 0.361], ["Ga", 0.6667, 0.8333, 0.361], ["Ga", 0.5, 0.0, 0.361], ["Ga", 0.6667, 0.3333, 0.361], ["Ga", 0.8333, 0.6667, 0.361], ["Ga", 0.8333, 0.1667, 0.361], ["N", 0.1667, 0.6667, 0.348], ["N", 0.3333, 1.0, 0.348], ["N", 0.1667, 0.1667, 0.348], ["N", 0.3333, 0.5, 0.348], ["N", 0.5, 0.8333, 0.348], ["N", 0.5, 0.3333, 0.348], ["N", 0.6667, 0.6667, 0.348], ["N", 0.8333, 1.0, 0.348], ["N", 0.6667, 0.1667, 0.348], ["N", 0.8333, 0.5, 0.348], ["N", 0.0, 0.8333, 0.348], ["N", 1.0, 0.3333, 0.348], ["H", 0.3333, 1.0, 0.3271], ["H", 0.1667, 0.1667, 0.3271], ["H", 0.3333, 0.5, 0.3271], ["H", 0.5, 0.8333, 0.3271], ["H", 0.6667, 0.6667, 0.3271], ["H", 0.6667, 0.1667, 0.3271], ["H", 0.8333, 0.5, 0.3271], ["H", 0.0, 0.8333, 0.3271], ["H", 1.0, 0.3333, 0.3271], ["Ga", 0.9895, 0.4813, 0.9979], ["Ga", 0.1705, 0.8378, 0.9978], ["Ga", 0.9901, 0.9993, 0.9963], ["Ga", 0.1675, 0.331, 0.0077], ["Ga", 0.324, 0.6623, 0.9987], ["Ga", 0.3265, 0.1638, 0.9985], ["Ga", 0.5056, 0.5019, 0.0062], ["Ga", 0.6618, 0.8296, 0.999], ["Ga", 0.5113, 0.0045, 0.9957], ["Ga", 0.6617, 0.3335, 0.0014], ["Ga", 0.8439, 0.6652, 0.9999], ["Ga", 0.8399, 0.1915, 0.9994], ["N", 0.1561, 0.6605, 0.0113], ["N", 0.3401, 0.0033, 0.0117], ["N", 0.1593, 0.1598, 0.0129], ["N", 0.3362, 0.501, 0.0132], ["N", 0.494, 0.8288, 0.0119], ["N", 0.4916, 0.3297, 0.0143], ["N", 0.6747, 0.6676, 0.0134], ["N", 0.8271, 0.0061, 0.0108], ["N", 0.6669, 0.1706, 0.0137], ["N", 0.8327, 0.4967, 0.0138], ["N", 0.0026, 0.8399, 0.0119], ["N", 0.0078, 0.3354, 0.017], ["Ga", 0.1638, 0.6657, 0.0516], ["Ga", 0.3353, 0.0, 0.0516], ["Ga", 0.1654, 0.1629, 0.0533], ["Ga", 0.334, 0.5021, 0.0543], ["Ga", 0.4992, 0.834, 0.0519], ["Ga", 0.4989, 0.331, 0.0538], ["Ga", 0.6701, 0.6689, 0.0535], ["Ga", 0.833, 0.0017, 0.0515], ["Ga", 0.6659, 0.166, 0.0528], ["Ga", 0.8337, 0.4998, 0.053], ["Ga", 0.0013, 0.835, 0.0519], ["Ga", 0.9988, 0.3336, 0.0553], ["N", 0.0, 0.5, 0.0661], ["N", 0.1667, 0.8333, 0.0661], ["N", 0.0, 0.0, 0.0661], ["N", 0.1667, 0.3333, 0.0661], ["N", 0.3333, 0.6667, 0.0661], ["N", 0.3333, 0.1667, 0.0661], ["N", 0.5, 0.5, 0.0661], ["N", 0.6667, 0.8333, 0.0661], ["N", 0.5, 0.0, 0.0661], ["N", 0.6667, 0.3333, 0.0661], ["N", 0.8333, 0.6667, 0.0661], ["N", 0.8333, 0.1667, 0.0661], ["Ga", 0.0, 0.5, 0.1061], ["Ga", 0.1667, 0.8333, 0.1061], ["Ga", 0.0, 0.0, 0.1061], ["Ga", 0.1667, 0.3333, 0.1061], ["Ga", 0.3333, 0.6667, 0.1061], ["Ga", 0.3333, 0.1667, 0.1061], ["Ga", 0.5, 0.5, 0.1061], ["Ga", 0.6667, 0.8333, 0.1061], ["Ga", 0.5, 0.0, 0.1061], ["Ga", 0.6667, 0.3333, 0.1061], ["Ga", 0.8333, 0.6667, 0.1061], ["Ga", 0.8333, 0.1667, 0.1061], ["N", 0.1667, 0.6667, 0.1192], ["N", 0.3333, 1.0, 0.1192], ["N", 0.1667, 0.1667, 0.1192], ["N", 0.3333, 0.5, 0.1192], ["N", 0.5, 0.8333, 0.1192], ["N", 0.5, 0.3333, 0.1192], ["N", 0.6667, 0.6667, 0.1192], ["N", 0.8333, 1.0, 0.1192], ["N", 0.6667, 0.1667, 0.1192], ["N", 0.8333, 0.5, 0.1192], ["N", 0.0, 0.8333, 0.1192], ["N", 1.0, 0.3333, 0.1192], ["Ga", 0.1667, 0.6667, 0.1592], ["Ga", 0.3333, 1.0, 0.1592], ["Ga", 0.1667, 0.1667, 0.1592], ["Ga", 0.3333, 0.5, 0.1592], ["Ga", 0.5, 0.8333, 0.1592], ["Ga", 0.5, 0.3333, 0.1592], ["Ga", 0.6667, 0.6667, 0.1592], ["Ga", 0.8333, 1.0, 0.1592], ["Ga", 0.6667, 0.1667, 0.1592], ["Ga", 0.8333, 0.5, 0.1592], ["Ga", 0.0, 0.8333, 0.1592], ["Ga", 1.0, 0.3333, 0.1592], ["N", 0.0, 0.5, 0.1723], ["N", 0.1667, 0.8333, 0.1723], ["N", 0.0, 0.0, 0.1723], ["N", 0.1667, 0.3333, 0.1723], ["N", 0.3333, 0.6667, 0.1723], ["N", 0.3333, 0.1667, 0.1723], ["N", 0.5, 0.5, 0.1723], ["N", 0.6667, 0.8333, 0.1723], ["N", 0.5, 0.0, 0.1723], ["N", 0.6667, 0.3333, 0.1723], ["N", 0.8333, 0.6667, 0.1723], ["N", 0.8333, 0.1667, 0.1723], ["Ga", 0.0, 0.5, 0.2123], ["Ga", 0.1667, 0.8333, 0.2123], ["Ga", 0.0, 0.0, 0.2123], ["Ga", 0.1667, 0.3333, 0.2123], ["Ga", 0.3333, 0.6667, 0.2123], ["Ga", 0.3333, 0.1667, 0.2123], ["Ga", 0.5, 0.5, 0.2123], ["Ga", 0.6667, 0.8333, 0.2123], ["Ga", 0.5, 0.0, 0.2123], ["Ga", 0.6667, 0.3333, 0.2123], ["Ga", 0.8333, 0.6667, 0.2123], ["Ga", 0.8333, 0.1667, 0.2123], ["N", 0.1667, 0.6667, 0.2254], ["N", 0.3333, 1.0, 0.2254], ["N", 0.1667, 0.1667, 0.2254], ["N", 0.3333, 0.5, 0.2254], ["N", 0.5, 0.8333, 0.2254], ["N", 0.5, 0.3333, 0.2254], ["N", 0.6667, 0.6667, 0.2254], ["N", 0.8333, 1.0, 0.2254], ["N", 0.6667, 0.1667, 0.2254], ["N", 0.8333, 0.5, 0.2254], ["N", 0.0, 0.8333, 0.2254], ["N", 1.0, 0.3333, 0.2254], ["H", 0.3333, 1.0, 0.2462], ["H", 0.1667, 0.1667, 0.2462], ["H", 0.3333, 0.5, 0.2462], ["H", 0.5, 0.8333, 0.2462], ["H", 0.6667, 0.6667, 0.2462], ["H", 0.6667, 0.1667, 0.2462], ["H", 0.8333, 0.5, 0.2462], ["H", 0.0, 0.8333, 0.2462], ["H", 1.0, 0.3333, 0.2462], ["O", 0.986, 0.5534, 0.9205], ["La", 0.5331, 0.7558, 0.8059], ["La", 0.6831, 0.1601, 0.8212], ["O", 0.3816, 0.5838, 0.9041], ["Sc", 0.7778, 0.8998, 0.7498], ["O", 0.9749, 0.0721, 0.7607], ["La", 0.4824, 0.1705, 0.9372], ["N", 0.2651, 0.9018, 0.6701], ["O", 0.0346, 0.5484, 0.676], ["O", 0.9102, 0.7435, 0.6717], ["O", 0.2065, 0.9214, 0.7442], ["O", 0.3648, 0.2191, 0.6625], ["O", 0.1003, 0.4888, 0.8696], ["La", 0.1115, 0.7642, 0.7042], ["Sc", 0.8652, 0.682, 0.7582], ["O", 0.4692, 0.2416, 0.7133], ["O", 0.7662, 0.1239, 0.6092], ["O", 0.6771, 0.3714, 0.8355], ["La", 0.8096, 0.1499, 0.9356], ["O", 0.8451, 0.8208, 0.7822], ["O", 0.3618, 0.8047, 0.7863], ["La", 0.4238, 0.2826, 0.8151], ["N", 0.5682, 0.0254, 0.9584], ["La", 0.1566, 0.4863, 0.9249], ["O", 0.5108, 0.9789, 0.709], ["N", 0.5112, 0.5114, 0.6147], ["O", 0.9007, 0.228, 0.6749], ["O", 0.0224, 0.3733, 0.7481], ["Sc", 0.714, 0.0688, 0.6916], ["La", 0.4802, 0.4583, 0.8891], ["O", 0.4084, 0.2887, 0.768], ["O", 0.5543, 0.5692, 0.7071], ["La", 0.8049, 0.3823, 0.6513], ["O", 0.9048, 0.6509, 0.8614], ["O", 0.7227, 0.285, 0.9161], ["O", 0.8348, 0.544, 0.7252], ["O", 0.3577, 0.1709, 0.6088], ["Sc", 0.7953, 0.4635, 0.9416], ["O", 0.6955, 0.9701, 0.7857], ["La", 0.4773, 0.801, 0.9359], ["O", 0.3067, 0.1797, 0.962], ["N", 0.9873, 0.4443, 0.6163], ["La", 0.1185, 0.6716, 0.6342], ["O", 0.5561, 0.7772, 0.744], ["O", 0.3654, 0.2423, 0.9054], ["O", 0.8751, 0.6542, 0.9627], ["O", 0.2959, 0.6211, 0.9622], ["O", 0.028, 0.864, 0.9082], ["O", 0.205, 0.8725, 0.6084], ["La", 0.7432, 0.7086, 0.636], ["O", 0.9944, 0.0171, 0.6124], ["Sc", 0.8886, 0.1963, 0.7664], ["La", 0.6451, 0.3461, 0.7484], ["La", 0.0902, 0.2824, 0.8541], ["O", 0.2759, 0.782, 0.9092], ["Sc", 0.7606, 0.6278, 0.6989], ["O", 0.657, 0.8312, 0.6106], ["Sc", 0.0232, 0.8667, 0.8653], ["O", 0.3388, 0.6866, 0.6135], ["O", 0.9431, 0.1873, 0.8091], ["O", 0.628, 0.3521, 0.9655], ["O", 0.2369, 0.6386, 0.7226], ["O", 0.8842, 0.6692, 0.6105], ["La", 0.525, 0.9801, 0.7564], ["O", 0.0352, 0.0639, 0.8719], ["O", 0.3254, 0.5015, 0.6693], ["O", 0.837, 0.7891, 0.7265], ["La", 0.1856, 0.0217, 0.6382], ["La", 0.9763, 0.2129, 0.6302], ["Sc", 0.3396, 0.5142, 0.6286], ["La", 0.7636, 0.9611, 0.8667], ["La", 0.8138, 0.6223, 0.8189], ["O", 0.0036, 0.6646, 0.7867], ["O", 0.6997, 0.5386, 0.9144], ["La", 0.2921, 0.7288, 0.8655], ["O", 0.3434, 0.3747, 0.8484], ["N", 0.5333, 0.8468, 0.8468], ["La", 0.4614, 0.5153, 0.7541], ["O", 0.6469, 0.4704, 0.6638], ["O", 0.7119, 0.9151, 0.9119], ["Sc", 0.4364, 0.0858, 0.6861], ["O", 0.1959, 0.8607, 0.9612], ["O", 0.824, 0.198, 0.8617], ["N", 0.6717, 0.5341, 0.7748], ["O", 0.27, 0.3387, 0.7188], ["La", 0.8541, 0.431, 0.8775], ["O", 0.77, 0.0702, 0.7311], ["O", 0.6605, 0.3302, 0.6119], ["La", 0.1357, 0.1096, 0.9228], ["La", 0.7969, 0.7721, 0.934], ["Sc", 0.4194, 0.3751, 0.6908], ["La", 0.4582, 0.7279, 0.6998], ["La", 0.559, 0.9473, 0.6299], ["O", 0.1941, 0.3388, 0.6107], ["La", 0.0994, 0.4062, 0.7024], ["O", 0.1849, 0.8599, 0.8478], ["O", 0.0461, 0.2556, 0.9145], ["O", 0.8723, 0.8594, 0.8362], ["Sc", 0.1062, 0.7608, 0.9287], ["Sc", 0.9576, 0.0098, 0.8021], ["O", 0.6413, 0.8906, 0.6688], ["La", 0.2055, 0.1296, 0.7474], ["O", 0.3331, 0.5381, 0.7881], ["O", 0.9612, 0.0003, 0.9589], ["N", 0.9085, 0.3421, 0.9678], ["O", 0.1662, 0.0804, 0.8005], ["La", 0.2229, 0.9025, 0.8013], ["O", 0.6149, 0.1411, 0.664], ["O", 0.4551, 0.0928, 0.8059], ["La", 0.1676, 0.5848, 0.7698], ["O", 0.7203, 0.2246, 0.7739], ["O", 0.6314, 0.7625, 0.9638], ["Sc", 0.5038, 0.3362, 0.6308]]}, "definitions": "The barrier for holes is the channel's valence edge less the insulator's, and that for electrons is the insulator's conduction edge less the channel's. By our own rule, the glass's valence edge passes over one filled level for every 20 anions, which in oxides usually puts it 0.2 to 0.7 eV under the highest, and with nitrogen can put it further. Its conduction edge passes over up to as many empty levels that are spread over fewer than ten atoms.", "run_times": ["r²SCAN and HSE06 on the channel's crystal (4 atoms): 11 s on 16 vCPUs (Intel Xeon).", "melt, quench and vibrations of the glass with PET-MAD, 6 runs (97 atoms): 1,941 to 2,314 s each on 4 vCPUs (AMD EPYC).", "r²SCAN relaxation of the glass in the DFT code, 6 runs (97 atoms): 365 to 1,195 s each on 16 vCPUs (Intel Xeon).", "levels of the glass in the DFT code, once with HSE06 and twice with dielectric-dependent PBE0, 6 runs (97 atoms): 465 to 896 s each on 16 vCPUs (Intel Xeon).", "melt and quench of the insulator on the channel with PET-MAD, 10 runs (281 atoms): 488 to 1,452 s each on 16 vCPUs (AMD EPYC, Intel Xeon).", "r²SCAN relaxation of the stack in the DFT code, 10 runs (371 atoms): 765 to 2,161 s each on 16 vCPUs (Intel Xeon)."]}